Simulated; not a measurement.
{"series": "Core levels of the products of the adsorption of ZrCp(NMe2)3 on hydroxylated SiO₂", "what_changes": "its form and face", "about": "These values are gathered from the members' own records, and the series may have further members that aren't given here. A pair of members is compared in the methods that have both. The methods disagree on it if two put it in opposite orders, each by more than any stated margin, and it's otherwise too close to tell if one is within that margin. Signs are counted likewise. A percentage is null where the mean size is within the margin. Agreement between methods doesn't show that they're right.", "quantities": [{"quantity": "Zr 3d5/2 binding energy from the clean face's vacuum level, in eV", "methods_and_checks": ["Plane-wave PAW DFT in VASP 6.6.1, as the difference of total energies with and without a core hole, corrected on a surface for the hole's periodic images. Each functional takes the same structure, which r²SCAN+rVV10 in our DFT code relaxed, mostly from a learned potential's proposal. Each element's binding energies are tied to one measured line, so the functionals' agreement on their size shows little, and it's their changes between members that test them. The runs have a frozen core, and on our test molecules r²SCAN's 2p shifts of Al, Si, P and S were on average 6 to 7% larger than all-electron PySCF's, by up to 0.6 eV, and some metals' were off by as large a share or more. A small shift whose initial- and final-state parts nearly cancel can be off by a larger one. A member with unlike atoms of an element gives the sort that its note names. Unless the quantity names an element, that atom can be of another element from one member to the next, as the one that binds comes first. Outside metals each face has its own zero, its vacuum level, so a change of binding energy between faces includes that of their potentials, and spectra wouldn't show it as it stands. Members can differ in their site and coverage, and their own records have the known errors."], "members": [{"member": "α-cristobalite SiO₂(101) with 4.9 single silanols per nm²", "note": "3d5/2 of Zr in C11H24N3Zr, bonded to 3 N and 5 C, and to O of the surface; its sort is unchecked against measurements", "r²SCAN": 186.46, "HSE06": 186.41, "PBEsol": 186.14}, {"member": "amorphous SiO₂ with 4.1 OH per nm²", "note": "3d5/2 of Zr in C11H24N3Zr, bonded to 3 N and 5 C, and to O of the surface; its sort is unchecked against measurements", "r²SCAN": 185.95, "HSE06": 185.9, "PBEsol": 185.63}], "agreement": {"margin": 0.1, "all methods": {"on_each_member's_sign": {"agree": 2, "disagree": 0}, "on_each_pair's_order": {"agree": 1, "disagree": 0}}, "HSE06 against r²SCAN": {"on_each_member's_sign": {"agree": 2, "disagree": 0}, "on_each_pair's_order": {"agree": 1, "disagree": 0}, "mean_difference": -0.05, "mean_absolute_difference_as_percent_of_the_mean_size": 0.0, "mean_absolute_difference_in_changes_between_members_as_percent_of_their_mean_size": 0.0}, "PBEsol against r²SCAN": {"on_each_member's_sign": {"agree": 2, "disagree": 0}, "on_each_pair's_order": {"agree": 1, "disagree": 0}, "mean_difference": -0.32, "mean_absolute_difference_as_percent_of_the_mean_size": 0.2, "mean_absolute_difference_in_changes_between_members_as_percent_of_their_mean_size": 0.0}}}, {"quantity": "shift from free ZrCp(NMe2)3's Zr bonded to 3 N and 5 C, in eV", "methods_and_checks": ["Plane-wave PAW DFT in VASP 6.6.1, as the difference of total energies with and without a core hole, corrected on a surface for the hole's periodic images. Each functional takes the same structure, which r²SCAN+rVV10 in our DFT code relaxed, mostly from a learned potential's proposal. Each element's binding energies are tied to one measured line, so the functionals' agreement on their size shows little, and it's their changes between members that test them. The runs have a frozen core, and on our test molecules r²SCAN's 2p shifts of Al, Si, P and S were on average 6 to 7% larger than all-electron PySCF's, by up to 0.6 eV, and some metals' were off by as large a share or more. A small shift whose initial- and final-state parts nearly cancel can be off by a larger one. A member with unlike atoms of an element gives the sort that its note names. Unless the quantity names an element, that atom can be of another element from one member to the next, as the one that binds comes first. Outside metals each face has its own zero, its vacuum level, so a change of binding energy between faces includes that of their potentials, and spectra wouldn't show it as it stands. Members can differ in their site and coverage, and their own records have the known errors."], "members": [{"member": "α-cristobalite SiO₂(101) with 4.9 single silanols per nm²", "note": "3d5/2 of Zr in C11H24N3Zr, bonded to 3 N and 5 C, and to O of the surface; counted from free ZrCp(NMe2)3's Zr bonded to 3 N and 5 C; its sort is unchecked against measurements", "r²SCAN": 1.0, "HSE06": 1.01, "PBEsol": 0.95}, {"member": "amorphous SiO₂ with 4.1 OH per nm²", "note": "3d5/2 of Zr in C11H24N3Zr, bonded to 3 N and 5 C, and to O of the surface; counted from free ZrCp(NMe2)3's Zr bonded to 3 N and 5 C; its sort is unchecked against measurements", "r²SCAN": 0.49, "HSE06": 0.5, "PBEsol": 0.44}], "agreement": {"margin": 0.1, "all methods": {"on_each_member's_sign": {"agree": 2, "disagree": 0}, "on_each_pair's_order": {"agree": 1, "disagree": 0}}, "HSE06 against r²SCAN": {"on_each_member's_sign": {"agree": 2, "disagree": 0}, "on_each_pair's_order": {"agree": 1, "disagree": 0}, "mean_difference": 0.01, "mean_absolute_difference_as_percent_of_the_mean_size": 1.3, "mean_absolute_difference_in_changes_between_members_as_percent_of_their_mean_size": 0.0}, "PBEsol against r²SCAN": {"on_each_member's_sign": {"agree": 2, "disagree": 0}, "on_each_pair's_order": {"agree": 1, "disagree": 0}, "mean_difference": -0.05, "mean_absolute_difference_as_percent_of_the_mean_size": 6.7, "mean_absolute_difference_in_changes_between_members_as_percent_of_their_mean_size": 0.0}}}, {"quantity": "N 1s binding energy from the clean face's vacuum level, in eV", "methods_and_checks": ["Plane-wave PAW DFT in VASP 6.6.1, as the difference of total energies with and without a core hole, corrected on a surface for the hole's periodic images. Each functional takes the same structure, which r²SCAN+rVV10 in our DFT code relaxed, mostly from a learned potential's proposal. Each element's binding energies are tied to one measured line, so the functionals' agreement on their size shows little, and it's their changes between members that test them. The runs have a frozen core, and on our test molecules r²SCAN's 2p shifts of Al, Si, P and S were on average 6 to 7% larger than all-electron PySCF's, by up to 0.6 eV, and some metals' were off by as large a share or more. A small shift whose initial- and final-state parts nearly cancel can be off by a larger one. A member with unlike atoms of an element gives the sort that its note names. Unless the quantity names an element, that atom can be of another element from one member to the next, as the one that binds comes first. Outside metals each face has its own zero, its vacuum level, so a change of binding energy between faces includes that of their potentials, and spectra wouldn't show it as it stands. Members can differ in their site and coverage, and their own records have the known errors."], "members": [{"member": "α-cristobalite SiO₂(101) with 4.9 single silanols per nm²", "note": "1s of N in C11H24N3Zr, bonded to H, 2 C and Zr; its sort is unchecked against measurements", "r²SCAN": 405.36, "HSE06": 405.43, "PBEsol": 405.39}, {"member": "amorphous SiO₂ with 4.1 OH per nm²", "note": "1s of N in C11H24N3Zr, bonded to H, 2 C and Zr; its sort is unchecked against measurements", "r²SCAN": 404.8, "HSE06": 404.86, "PBEsol": 404.82}], "agreement": {"margin": 0.1, "all methods": {"on_each_member's_sign": {"agree": 2, "disagree": 0}, "on_each_pair's_order": {"agree": 1, "disagree": 0}}, "HSE06 against r²SCAN": {"on_each_member's_sign": {"agree": 2, "disagree": 0}, "on_each_pair's_order": {"agree": 1, "disagree": 0}, "mean_difference": 0.065, "mean_absolute_difference_as_percent_of_the_mean_size": 0.0, "mean_absolute_difference_in_changes_between_members_as_percent_of_their_mean_size": 1.8}, "PBEsol against r²SCAN": {"on_each_member's_sign": {"agree": 2, "disagree": 0}, "on_each_pair's_order": {"agree": 1, "disagree": 0}, "mean_difference": 0.025, "mean_absolute_difference_as_percent_of_the_mean_size": 0.0, "mean_absolute_difference_in_changes_between_members_as_percent_of_their_mean_size": 1.8}}}, {"quantity": "shift from free ZrCp(NMe2)3's N bonded to 2 C and Zr, in eV", "methods_and_checks": ["Plane-wave PAW DFT in VASP 6.6.1, as the difference of total energies with and without a core hole, corrected on a surface for the hole's periodic images. Each functional takes the same structure, which r²SCAN+rVV10 in our DFT code relaxed, mostly from a learned potential's proposal. Each element's binding energies are tied to one measured line, so the functionals' agreement on their size shows little, and it's their changes between members that test them. The runs have a frozen core, and on our test molecules r²SCAN's 2p shifts of Al, Si, P and S were on average 6 to 7% larger than all-electron PySCF's, by up to 0.6 eV, and some metals' were off by as large a share or more. A small shift whose initial- and final-state parts nearly cancel can be off by a larger one. A member with unlike atoms of an element gives the sort that its note names. Unless the quantity names an element, that atom can be of another element from one member to the next, as the one that binds comes first. Outside metals each face has its own zero, its vacuum level, so a change of binding energy between faces includes that of their potentials, and spectra wouldn't show it as it stands. Members can differ in their site and coverage, and their own records have the known errors."], "members": [{"member": "α-cristobalite SiO₂(101) with 4.9 single silanols per nm²", "note": "1s of N in C11H24N3Zr, bonded to H, 2 C and Zr; counted from free ZrCp(NMe2)3's N bonded to 2 C and Zr (the mean of 3 such atoms, at 402.79 eV in r²SCAN, which lie from 402.59 to 402.92); its sort is unchecked against measurements", "r²SCAN": 2.57, "HSE06": 2.62, "PBEsol": 2.4}, {"member": "amorphous SiO₂ with 4.1 OH per nm²", "note": "1s of N in C11H24N3Zr, bonded to H, 2 C and Zr; counted from free ZrCp(NMe2)3's N bonded to 2 C and Zr (the mean of 3 such atoms, at 402.79 eV in r²SCAN, which lie from 402.59 to 402.92); its sort is unchecked against measurements", "r²SCAN": 2.01, "HSE06": 2.05, "PBEsol": 1.83}], "agreement": {"margin": 0.1, "all methods": {"on_each_member's_sign": {"agree": 2, "disagree": 0}, "on_each_pair's_order": {"agree": 1, "disagree": 0}}, "HSE06 against r²SCAN": {"on_each_member's_sign": {"agree": 2, "disagree": 0}, "on_each_pair's_order": {"agree": 1, "disagree": 0}, "mean_difference": 0.045, "mean_absolute_difference_as_percent_of_the_mean_size": 2.0, "mean_absolute_difference_in_changes_between_members_as_percent_of_their_mean_size": 1.8}, "PBEsol against r²SCAN": {"on_each_member's_sign": {"agree": 2, "disagree": 0}, "on_each_pair's_order": {"agree": 1, "disagree": 0}, "mean_difference": -0.175, "mean_absolute_difference_as_percent_of_the_mean_size": 7.6, "mean_absolute_difference_in_changes_between_members_as_percent_of_their_mean_size": 1.8}}}, {"quantity": "C 1s binding energy from the clean face's vacuum level, in eV", "methods_and_checks": ["Plane-wave PAW DFT in VASP 6.6.1, as the difference of total energies with and without a core hole, corrected on a surface for the hole's periodic images. Each functional takes the same structure, which r²SCAN+rVV10 in our DFT code relaxed, mostly from a learned potential's proposal. Each element's binding energies are tied to one measured line, so the functionals' agreement on their size shows little, and it's their changes between members that test them. The runs have a frozen core, and on our test molecules r²SCAN's 2p shifts of Al, Si, P and S were on average 6 to 7% larger than all-electron PySCF's, by up to 0.6 eV, and some metals' were off by as large a share or more. A small shift whose initial- and final-state parts nearly cancel can be off by a larger one. A member with unlike atoms of an element gives the sort that its note names. Unless the quantity names an element, that atom can be of another element from one member to the next, as the one that binds comes first. Outside metals each face has its own zero, its vacuum level, so a change of binding energy between faces includes that of their potentials, and spectra wouldn't show it as it stands. Members can differ in their site and coverage, and their own records have the known errors."], "members": [{"member": "α-cristobalite SiO₂(101) with 4.9 single silanols per nm²", "note": "1s of C in C11H24N3Zr, bonded to 3 H and N; its sort is unchecked against measurements", "r²SCAN": 291.1, "HSE06": 291.13, "PBEsol": 291.01}, {"member": "amorphous SiO₂ with 4.1 OH per nm²", "note": "1s of C in C11H24N3Zr, bonded to 3 H and N; the mean of 2 at 290.40 and 4 at 290.77 in r²SCAN; its sort is unchecked against measurements", "r²SCAN": 290.65, "HSE06": 290.66, "PBEsol": 290.57}], "agreement": {"margin": 0.1, "all methods": {"on_each_member's_sign": {"agree": 2, "disagree": 0}, "on_each_pair's_order": {"agree": 1, "disagree": 0}}, "HSE06 against r²SCAN": {"on_each_member's_sign": {"agree": 2, "disagree": 0}, "on_each_pair's_order": {"agree": 1, "disagree": 0}, "mean_difference": 0.02, "mean_absolute_difference_as_percent_of_the_mean_size": 0.0, "mean_absolute_difference_in_changes_between_members_as_percent_of_their_mean_size": 4.4}, "PBEsol against r²SCAN": {"on_each_member's_sign": {"agree": 2, "disagree": 0}, "on_each_pair's_order": {"agree": 1, "disagree": 0}, "mean_difference": -0.085, "mean_absolute_difference_as_percent_of_the_mean_size": 0.0, "mean_absolute_difference_in_changes_between_members_as_percent_of_their_mean_size": 2.2}}}, {"quantity": "shift from free ZrCp(NMe2)3's C bonded to 3 H and N, in eV", "methods_and_checks": ["Plane-wave PAW DFT in VASP 6.6.1, as the difference of total energies with and without a core hole, corrected on a surface for the hole's periodic images. Each functional takes the same structure, which r²SCAN+rVV10 in our DFT code relaxed, mostly from a learned potential's proposal. Each element's binding energies are tied to one measured line, so the functionals' agreement on their size shows little, and it's their changes between members that test them. The runs have a frozen core, and on our test molecules r²SCAN's 2p shifts of Al, Si, P and S were on average 6 to 7% larger than all-electron PySCF's, by up to 0.6 eV, and some metals' were off by as large a share or more. A small shift whose initial- and final-state parts nearly cancel can be off by a larger one. A member with unlike atoms of an element gives the sort that its note names. Unless the quantity names an element, that atom can be of another element from one member to the next, as the one that binds comes first. Outside metals each face has its own zero, its vacuum level, so a change of binding energy between faces includes that of their potentials, and spectra wouldn't show it as it stands. Members can differ in their site and coverage, and their own records have the known errors."], "members": [{"member": "α-cristobalite SiO₂(101) with 4.9 single silanols per nm²", "note": "1s of C in C11H24N3Zr, bonded to 3 H and N; counted from free ZrCp(NMe2)3's C bonded to 3 H and N; its sort is unchecked against measurements", "r²SCAN": 0.29, "HSE06": 0.32, "PBEsol": 0.21}, {"member": "amorphous SiO₂ with 4.1 OH per nm²", "note": "1s of C in C11H24N3Zr, bonded to 3 H and N; the mean of 2 at -0.41 and 4 at -0.04 in r²SCAN; counted from free ZrCp(NMe2)3's C bonded to 3 H and N; its sort is unchecked against measurements", "r²SCAN": -0.16, "HSE06": -0.14, "PBEsol": -0.23}], "agreement": {"margin": 0.1, "all methods": {"on_each_member's_sign": {"agree": 2, "disagree": 0}, "on_each_pair's_order": {"agree": 1, "disagree": 0}}, "HSE06 against r²SCAN": {"on_each_member's_sign": {"agree": 2, "disagree": 0}, "on_each_pair's_order": {"agree": 1, "disagree": 0}, "mean_difference": 0.025, "mean_absolute_difference_as_percent_of_the_mean_size": 11.1, "mean_absolute_difference_in_changes_between_members_as_percent_of_their_mean_size": 2.2}, "PBEsol against r²SCAN": {"on_each_member's_sign": {"agree": 2, "disagree": 0}, "on_each_pair's_order": {"agree": 1, "disagree": 0}, "mean_difference": -0.075, "mean_absolute_difference_as_percent_of_the_mean_size": 33.3, "mean_absolute_difference_in_changes_between_members_as_percent_of_their_mean_size": 2.2}}}, {"quantity": "shift from free ZrCp(NMe2)3's C bonded to H, 2 C and Zr, in eV", "methods_and_checks": ["Plane-wave PAW DFT in VASP 6.6.1, as the difference of total energies with and without a core hole, corrected on a surface for the hole's periodic images. Each functional takes the same structure, which r²SCAN+rVV10 in our DFT code relaxed, mostly from a learned potential's proposal. Each element's binding energies are tied to one measured line, so the functionals' agreement on their size shows little, and it's their changes between members that test them. The runs have a frozen core, and on our test molecules r²SCAN's 2p shifts of Al, Si, P and S were on average 6 to 7% larger than all-electron PySCF's, by up to 0.6 eV, and some metals' were off by as large a share or more. A small shift whose initial- and final-state parts nearly cancel can be off by a larger one. A member with unlike atoms of an element gives the sort that its note names. Unless the quantity names an element, that atom can be of another element from one member to the next, as the one that binds comes first. Outside metals each face has its own zero, its vacuum level, so a change of binding energy between faces includes that of their potentials, and spectra wouldn't show it as it stands. Members can differ in their site and coverage, and their own records have the known errors."], "members": [{"member": "α-cristobalite SiO₂(101) with 4.9 single silanols per nm²", "note": "1s of C in C11H24N3Zr, bonded to H, 2 C and Zr; counted from free ZrCp(NMe2)3's C bonded to H, 2 C and Zr; its sort is unchecked against measurements", "r²SCAN": 0.54, "HSE06": 0.54, "PBEsol": 0.5}, {"member": "amorphous SiO₂ with 4.1 OH per nm²", "note": "1s of C in C11H24N3Zr, bonded to H, 2 C and Zr; counted from free ZrCp(NMe2)3's C bonded to H, 2 C and Zr; its sort is unchecked against measurements", "r²SCAN": -0.1, "HSE06": -0.11, "PBEsol": -0.12}], "agreement": {"margin": 0.1, "all methods": {"on_each_member's_sign": {"agree": 1, "disagree": 0, "too_close_to_tell": 1}, "on_each_pair's_order": {"agree": 1, "disagree": 0}}, "HSE06 against r²SCAN": {"on_each_member's_sign": {"agree": 1, "disagree": 0, "too_close_to_tell": 1}, "on_each_pair's_order": {"agree": 1, "disagree": 0}, "mean_difference": -0.005, "mean_absolute_difference_as_percent_of_the_mean_size": 1.6, "mean_absolute_difference_in_changes_between_members_as_percent_of_their_mean_size": 1.6}, "PBEsol against r²SCAN": {"on_each_member's_sign": {"agree": 1, "disagree": 0, "too_close_to_tell": 1}, "on_each_pair's_order": {"agree": 1, "disagree": 0}, "mean_difference": -0.03, "mean_absolute_difference_as_percent_of_the_mean_size": 9.4, "mean_absolute_difference_in_changes_between_members_as_percent_of_their_mean_size": 3.1}}}, {"quantity": "shift from the substrate's own line, of a surface atom that the species has changed, in eV", "methods_and_checks": ["Plane-wave PAW DFT in VASP 6.6.1, as the difference of total energies with and without a core hole, corrected on a surface for the hole's periodic images. Each functional takes the same structure, which r²SCAN+rVV10 in our DFT code relaxed, mostly from a learned potential's proposal. Each element's binding energies are tied to one measured line, so the functionals' agreement on their size shows little, and it's their changes between members that test them. The runs have a frozen core, and on our test molecules r²SCAN's 2p shifts of Al, Si, P and S were on average 6 to 7% larger than all-electron PySCF's, by up to 0.6 eV, and some metals' were off by as large a share or more. A small shift whose initial- and final-state parts nearly cancel can be off by a larger one. A member with unlike atoms of an element gives the sort that its note names. Unless the quantity names an element, that atom can be of another element from one member to the next, as the one that binds comes first. Outside metals each face has its own zero, its vacuum level, so a change of binding energy between faces includes that of their potentials, and spectra wouldn't show it as it stands. Members can differ in their site and coverage, and their own records have the known errors."], "members": [{"member": "α-cristobalite SiO₂(101) with 4.9 single silanols per nm²", "note": "1s of surface O bonded to Si, and to Zr of the species; its sort is unchecked against measurements", "r²SCAN": -1.84, "HSE06": -1.86, "PBEsol": -1.76}, {"member": "amorphous SiO₂ with 4.1 OH per nm²", "note": "1s of surface O bonded to Si, and to Zr of the species; its sort is unchecked against measurements", "r²SCAN": -2.02, "HSE06": -2.01, "PBEsol": -1.91}], "agreement": {"margin": 0.1, "all methods": {"on_each_member's_sign": {"agree": 2, "disagree": 0}, "on_each_pair's_order": {"agree": 1, "disagree": 0}}, "HSE06 against r²SCAN": {"on_each_member's_sign": {"agree": 2, "disagree": 0}, "on_each_pair's_order": {"agree": 1, "disagree": 0}, "mean_difference": -0.005, "mean_absolute_difference_as_percent_of_the_mean_size": 0.8, "mean_absolute_difference_in_changes_between_members_as_percent_of_their_mean_size": 16.7}, "PBEsol against r²SCAN": {"on_each_member's_sign": {"agree": 2, "disagree": 0}, "on_each_pair's_order": {"agree": 1, "disagree": 0}, "mean_difference": 0.095, "mean_absolute_difference_as_percent_of_the_mean_size": 4.9, "mean_absolute_difference_in_changes_between_members_as_percent_of_their_mean_size": 16.7}}}]}